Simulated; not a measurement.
{"formula": "BaAl2P2", "space_group": "P2_1/c", "property": "Seebeck coefficient against doping and temperature", "of": {"carriers": "electrons"}, "method": {"name": "Boltzmann equation at a constant relaxation time, on r²SCAN's bands with spin–orbit coupling", "program": "The DFT code and BoltzTraP2 26.3.1", "known_error": "In our only tests with gaps over 1 eV in r²SCAN, on three oxides and TiCoSb, whose gaps reach 2.2 eV, it fell short of all 14 measured coefficients, typically by a third. Our checks add no k-points between the lines that a note describes, so a value can occasionally be off by several times what they show, above all where many bands cross near an edge, as in a supercell."}, "notes": ["Each mass is that of one parabolic band with as many electrons and the same conductivity or Seebeck coefficient. Those are of the electrons alone, and count the undoped crystal's own among them.", "The values without an axis are for grains of all orientations side by side. In so low a symmetry the axes are the conductivity's principal ones, which are found anew at each doping and temperature.", "While one sign of carrier conducts, the coefficient depends on how the relaxation time changes with energy, and not on its length. The second set of values has scattering in proportion to the density of states, which in doped crystals missed measurements by more, nearly always falling short, and sometimes had the wrong sign.", "The highest power factor is sought among the dopings of 10¹⁷ to 10²¹ per cm³ that give the coefficient the carriers' own sign, and leave the Fermi level within 0.5 eV of the gap.", "Doping only moves the Fermi level in the static crystal's bands, which is crude at 10²¹ per cm³. Phonon drag and polarons are left out, and whether the crystal can be so doped or so heated isn't calculated.", "The remaining notes are on the crystal's structure and ground state.", "The gap in r²SCAN is typically 20 to 30% too narrow, by our tests."], "caution": "Some of these results are doubtful; see the notes after them.", "values": {"net_doping_per_cm3": [1e+18, 1e+19, 1e+20, 1e+21], "seebeck_coefficient_microvolt_per_K": {"300 K": [-566, -369, -184, -65], "600 K": [-668, -470, -277, -114], "900 K": [-705, -526, -330, -149]}, "seebeck_coefficient_with_scattering_by_density_of_states_microvolt_per_K": {"300 K": [-497, -302, -124, -12], "600 K": [-596, -398, -206, -58], "900 K": [-636, -460, -265, -97]}, "seebeck_coefficient_by_axis_microvolt_per_K": {"best conducting": {"300 K": [-558, -361, -174, -61], "600 K": [-656, -458, -265, -115], "900 K": [-698, -521, -326, -151]}, "second": {"300 K": [-572, -375, -192, -71], "600 K": [-679, -481, -287, -120], "900 K": [-711, -534, -337, -152]}, "third": {"300 K": [-574, -377, -191, -62], "600 K": [-675, -477, -282, -105], "900 K": [-709, -525, -328, -141]}}, "conductivity_over_relaxation_time_1e18_per_ohm_m_s": {"300 K": [0.039, 0.38, 3.6, 23], "600 K": [0.029, 0.28, 2.7, 21], "900 K": [0.023, 0.23, 2.2, 18]}, "conductivity_over_relaxation_time_by_axis_1e18_per_ohm_m_s": {"best conducting": {"300 K": [0.053, 0.53, 4.9, 26], "600 K": [0.036, 0.36, 3.4, 24], "900 K": [0.028, 0.27, 2.7, 22]}, "second": {"300 K": [0.033, 0.33, 3.1, 23], "600 K": [0.026, 0.26, 2.6, 21], "900 K": [0.022, 0.22, 2.1, 18]}, "third": {"300 K": [0.029, 0.29, 2.8, 20], "600 K": [0.023, 0.23, 2.3, 17], "900 K": [0.019, 0.19, 1.8, 15]}}, "undoped_seebeck_coefficient_microvolt_per_K": {"600 K": null, "900 K": null}, "undoped_seebeck_coefficient_with_scattering_by_density_of_states_microvolt_per_K": {"600 K": null, "900 K": null}, "undoped_seebeck_coefficient_by_axis_microvolt_per_K": {"best conducting": {"600 K": 10, "900 K": 12}, "second": {"600 K": null, "900 K": null}, "third": {"600 K": null, "900 K": null}}, "undoped_conductivity_over_relaxation_time_1e18_per_ohm_m_s": {"600 K": 4.5e-05, "900 K": 0.0047}, "undoped_conductivity_over_relaxation_time_by_axis_1e18_per_ohm_m_s": {"best conducting": {"600 K": 6.2e-05, "900 K": 0.0061}, "second": {"600 K": 4.1e-05, "900 K": 0.0047}, "third": {"600 K": 3e-05, "900 K": 0.0032}}, "undoped_carriers_of_each_sign_per_cm3": {"600 K": 850000000000000.0, "900 K": 1.1e+17}, "fermi_level_above_the_conduction_band_bottom_eV": {"300 K": [-0.1, -0.04, 0.03, 0.16], "600 K": [-0.28, -0.16, -0.03, 0.13], "900 K": [-0.47, -0.29, -0.11, 0.1]}, "conductivity_mass_in_electron_masses": {"300 K": [0.73, 0.74, 0.78, 1.2], "600 K": [0.99, 0.99, 1.0, 1.4], "900 K": [1.2, 1.2, 1.3, 1.5]}, "seebeck_mass_in_electron_masses": {"300 K": [1.8, 1.8, 1.8, 2.2], "600 K": [1.9, 1.9, 2.0, 2.1], "900 K": [2.0, 2.0, 2.0, 2.0]}, "highest_power_factor_over_relaxation_time_1e10_W_per_m_K2_s": {"300 K": 13, "600 K": 29, "900 K": 41}, "doping_at_that_power_factor_per_cm3": {"300 K": 2e+20, "600 K": 5e+20, "900 K": 7e+20}, "seebeck_coefficient_at_that_power_factor_microvolt_per_K": {"300 K": -151, "600 K": -156, "900 K": -171}, "gap_of_these_bands_eV": 1.29}, "structure": {"cell": {"a": 7.476, "b": 9.712, "c": 7.412, "beta": 115.18}, "sites": [["Ba", "4e", 0.0818, 0.0985, 0.2741], ["Al", "4e", 0.4373, 0.7131, 0.8788], ["Al", "4e", 0.4428, 0.0057, 0.769], ["P", "4e", 0.2388, 0.6797, 0.0613], ["P", "4e", 0.298, 0.1179, 0.9655]], "relaxed_in": "r²SCAN", "starting_structure": "a guess, made by putting other elements into another crystal's structure, and relaxing or resizing it with learned potentials"}, "ground_state": {"method": "r²SCAN", "program": "dft", "energy_above_hull_meV_per_atom": 19, "magnetic_order": "none"}, "notes_on_the_results": {"notes": ["The undoped crystal's own electrons and holes change the coefficient by 10 μV/K or more up to 10¹⁸ per cm³ at 900 K, and the second set's often at heavier doping and lower temperature too. Those values hang on the gap, and on giving electrons and holes the same relaxation time. r²SCAN usually makes a gap too narrow. HSE06 gives these bands a gap of 1.56 eV.", "The bands have a gap of 1.29 eV, against a gap of 1.30 eV without spin–orbit coupling.", "Within 0.3 eV of their bottom, the conduction bands have minima at a point near k = (0.32, 0, −0.05) (2 valleys), at a point near k = (0.35, 0, −0.37) (2 valleys, 0.01 eV higher) and at a point near k = (0.03, 0, 0.32) (2 valleys, 0.18 eV higher). Here k is in the reciprocal axes of the conventional cell. Valleys with a barrier of under 15 meV between them count as one. Where two bands cross, the interpolation can make the crossing look like a valley.", "The sums count the calculated bands' states within 1.2 eV of the band edges, with BoltzTraP2's limit on the Fermi function's argument (fd._FD_XMAX) set to 60. For the second set, our script finds the mean squared velocity at each energy in bins of 0.005 meV, on up to eight randomly shifted k-meshes.", "BoltzTraP2 interpolated the bands from 917 k-points that symmetry leaves distinct, and misses further points near the edges by about 2 meV. The crystal's lattice planes lie up to 9.7 Å apart, so each k-point near a band edge was put on a line of 12 across the zone, at right angles to those planes. As a check, the sums were repeated with lines of half as many, and with a Fourier series that is smoother from one line to the next, each time with other random shifts. That changes the given tables of Seebeck coefficients and conductivities by 5% or less, with a coefficient's size taken as at least 86 μV/K and at most 500. Any that it changes by over 5%, or doesn't give, is null, as is an axis's coefficient wherever its conductivity is. So is any mass or power factor that rests on one, or itself changes by over 10%, or whose best doping isn't settled.", "The undoped values hang on the gap, and the coefficient above all on the assumption that electrons and holes have the same relaxation time. At 600 K they hold only for a perfect crystal, since a real one's defects can outnumber so few carriers. At 300 K so few carriers cross the gap that they aren't given.", "The remaining notes are on the crystal's structure and ground state.", "Learned potentials relaxed some other structures of this formula and put them higher, and DFT didn't calculate them, so one may still be lower."]}, "run_times": {"this_property": ["r²SCAN+SOC single point with band energies, 3 runs (20 atoms, 3×3×3 k-mesh): from 20 s (bands at 32 k-points) to 3.3 min (bands at 197 k-points) on 16 vCPUs, summing to 6.0 min.", "r²SCAN+SOC single point with band energies, 2 runs (20 atoms, 3×3×3 k-mesh): 4.5 min (bands at 233 k-points) and 8.2 min (bands at 234 k-points) on 16 vCPUs (Intel Xeon).", "BoltzTraP2, band interpolation and Boltzmann transport, 3 runs (20 atoms, 13 bands): from 9 s to 12 s (both of those: 917 irreducible k-points) on 4 vCPUs (AMD EPYC), summing to 32 s.", "BoltzTraP2, band interpolation and search for valleys (20 atoms, 13 bands, 456 irreducible k-points): 3 s on 4 vCPUs (AMD EPYC).", "Together these used 5.0 vCPU-hours."]}}